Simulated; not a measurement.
{"formula": "Sr2ZnInN", "space_group": "P2_1/m", "property": "optical response and colour of a metal", "method": {"name": "r²SCAN+rVV10", "program": "dft", "known_error": "In our tests on 21 metals, its reflectance near 633 nm missed the measured one by 4 percentage points in the median, but by 19 to 28 in copper, TiN and AuAl₂, and in an earlier test by 38 in VN."}, "notes": ["The spectrum is that of independent particles, without local fields or spin–orbit coupling. The free electrons' damping isn't calculated, but taken as 0.1 eV. The transitions between bands are smeared by 0.1 eV, and their lifetimes, which would smooth peaks and dips, are left out.", "A reflectance is a flat surface's at normal incidence, and the colour is that of its mirror reflection in daylight. They and ε are means over polarisations. The film is free-standing and has that mean ε, and the sunlight is AM1.5G. The sphere is far smaller than the wavelength, and a value for a range is a mean over photon energy.", "The lowest plasmon is taken as the first energy at which ε₁ rises through zero with an ε₂ under 2, or under 5 if that zero is sharp. The strongest peak of energy loss can lie far higher. Over 8 eV ε₁ often grazes zero, so the plasmon can be many eV wide, and another zero could have counted. Its energy hasn't been tested against measurement."], "structure": {"cell": {"a": 7.757, "b": 3.84, "c": 9.37, "beta": 114.77}, "sites": [["Sr", "2e", 0.186, 0.25, 0.369], ["Sr", "2e", 0.1867, 0.25, 0.9836], ["Zn", "2e", 0.5554, 0.25, 0.7333], ["In", "2e", 0.6958, 0.25, 0.2769], ["N", "2e", 0.8277, 0.25, 0.8238]], "relaxed_in": "r²SCAN+rVV10", "starting_structure": "a calculated one from the Alexandria database"}, "values": {"unscreened_plasma_energy_of_free_electrons_eV": 3.06, "least_unscreened_plasma_energy_over_polarisations_eV": 0.77, "polarisation_of_plasmon_and_onset": "in the direction in which the crystal conducts best", "lowest_plasmon_eV": 9.29, "interband_onset_eV": null, "reflectance_percent": {"450 nm": 39, "550 nm": 36, "633 nm": 45, "650 nm": 46}, "permittivity_at_633_nm": {"ε1": 1.8, "ε2": 8.5}, "interband_ε2": {"0.5 eV": 25, "0.75 eV": 22, "1 eV": 11, "1.25 eV": 9.7, "1.5 eV": 9.1, "2 eV": 8.3, "3 eV": 5.4, "5 eV": 5.3}, "colour_CIELAB": {"L*": 68, "a*": 6, "b*": 1, "C*": 7}, "sunlight_absorbed_by_an_opaque_piece_percent": 54, "daylight_through_a_10_nm_film_percent": 48, "width_of_hyperbolic_range_eV": 0.49, "absorption_of_a_small_sphere_in_water_um2_per_um3": {"400 to 700 nm": 28, "700 to 1350 nm": 8.4}, "mean_interband_ε2_from_800_to_2500_nm": 15}, "ground_state": {"method": "r²SCAN+rVV10", "program": "dft", "energy_above_hull_meV_per_atom": 77, "magnetic_order": "none"}, "notes_on_the_results": {"notes": ["The free electrons' plasma energy is 3.06 eV (4.4 along b, 2.9 at 48° from c and 0.8 at 24° from a). The plasmon is given for light polarised in the direction in which the crystal conducts best. That polarisation's ε₁ first rises through zero at 3.40 eV, but with an ε₂ of 4.0 that is too damped to count as a plasmon. With such a loss a zero counts only if its width is under a fifth of its energy, and this one's width is 3.00 eV. The lowest zero that is sharp, or has little loss, is the plasmon at 9.29 eV.", "Up to 8 eV, the mean ε₂ of the transitions between bands has a local peak of 7.3 at 3.6 eV. For light polarised in the direction in which the crystal conducts best, the ε₂ of the transitions between bands is already over 1 at 0.3 eV, the lowest energy that is looked at, so no onset is given. A clear window, in which it stays under 1 just above the plasmon, is looked for only where the plasmon lies under 5 eV.", "At 633 nm, by axis, ε is −5.2 + 4.1i along b, 1.7 + 8.1i perpendicular to the ab plane and 8.9 + 13i along a. Depending on the polarisation, the reflectance runs from 27 to 63%, a contrast of 36 points.", "Between 0.5 and 5 eV, a small sphere of it in water absorbs with its most prominent peak at 3.08 eV, where its cross-section for each volume is 42 μm² per μm³ and ε is −2.4 + 4.0i for the polarisation that absorbs most. By 5 eV that cross-section has risen further, to 72. The sphere's plasmon needs ε₁ near −3.5 and a small ε₂.", "From 0.78 eV to 1.27 eV the crystal is hyperbolic: ε₁ is negative for one polarisation and positive for another, and in both larger in size than ε₂. The loss matters least at 1.11 eV, where ε is −21 + 12i along b and 11 + 6.5i at 18° from a. Its lower end is set by the negative ε₁, and just beyond it ε is −46 + 46i along b. Its upper end is set by the negative ε₁, and just beyond it ε is −11 + 11i along b. The next widest such range is from 1.51 to 1.77 eV."]}, "run_times": {"this_property": ["r²SCAN+rVV10 single point with independent-particle optics (10 atoms, 240 k-points, 120-point k-mesh for the optics, 142 bands, k·p interpolation between the k-points): 38 s on 16 vCPUs (AMD EPYC)."]}}